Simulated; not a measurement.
{"fragment": "Si2H6", "formula": "Si2H6", "covered_by": "Cl*, 14 in the cell, or 8.8 a nm²", "face": "MnP-type RhSi(011)", "about": "Part of a network of reactions for the thermal atomic layer deposition of RhSi on itself. The slab was cut from the crystal at rev-vdW-DF2's lattice (a = 5.570, b = 3.107, c = 6.393 Å), and is 7.0 Å thick, with its lowest 50% of atoms held and Si outermost. In rev-vdW-DF2 it had the lowest surface energy of 38 endings of 9 low-index faces that aren't polar, each in its smallest cell, at chemical potentials midway between those of the film's equilibria with its two neighbouring solids. In rev-vdW-DF2's tests of this slab with Cl, CO and an adatom, a finer k-mesh than the energies' moved an energy of adsorption by up to 0.02 eV (1.2%), and more held layers by 0.05 eV (3.8%), where the percentages are of those energies' mean size. The film is taken to be this form of the crystal, though it may grow in another, or be amorphous.", "method": "Plane-wave PAW DFT in our DFT code. rev-vdW-DF2 made the structures and vibrations, from starts that learned potentials proposed, and r²SCAN+rVV10, optB88-vdW and RPBE are single points on those structures. optB88-vdW is close kin to rev-vdW-DF2, so their agreement shows little. RPBE has no dispersion, so it binds large fragments too weakly, to the slab and to each other. A star marks what is adsorbed. Energies are electronic, with no zero-point energy unless they say so. PET-MAD ran with D3 dispersion. The slab is Rh48Si48, with its lowest 48 atoms held, in a cell of 1.58 nm² by 27.5 Å, with a dipole correction. Its k-mesh is 2×2 shifted for structures and 2×2 shifted for energies, which are extrapolated from a Gaussian smearing of 0.2 eV. Each energy had a search for lower electronic states. rev-vdW-DF2's also tested for a magnet, and the other methods have spin only where it found one. In a bond or a structure the slab's atoms are marked (s) and the layer's (l), and z is from the slab's highest atom under the layer alone. Atoms count as bonded within 1.22 times the sum of their covalent radii plus 0.1 Å, and hollows of different stacking aren't told apart. Wavenumbers are with the slab held still, so by the reduced mass the stretch of a bond to one of its atoms is too low, by up to about half where that atom is much the lighter. The layer is held still too, so the stretch of a heavy atom's bond to one of its light atoms can be several times too low. The layer's copies are spectators, and whatever the equation names is added to them. Every structure has that same count, which stay whole on the slab but are arranged anew, and its energy is taken against the layer alone, as its own search arranged it, which needn't be the lowest way. What is added can squeeze the spectators into the rest of a small cell, which can cost more than on a wide face at this coverage. Only a metal atom that is added, bare or in a complex, may bond to spectators, and not if one of its ligands is their like. Any other bond to one counts as another species, and so as another step. Whether such a layer would form, or last at a process's temperature, isn't tested here.", "the_layer_alone_in_rev-vdW-DF2": {"copies_by_their_bonds": {"Cl to 1 Si": 8, "Cl to 2 Rh": 6}}, "known_errors": ["Against 9 binding energies of H, O and small molecules on Ru, Rh and Ir, derived from measurements, the mean absolute error was 0.33 eV (29% of the mean size) in rev-vdW-DF2, 0.49 (43%) in r²SCAN+rVV10, 0.33 (29%) in optB88-vdW and 0.29 (25%) in RPBE. In rev-vdW-DF2, all of them were too strong. RPBE's error is mostly that of NH₃ and two alkanes, which it binds too weakly or not at all. In rev-vdW-DF2, 7 differences between them of over 0.2 eV (0.61 on average) were 25% off, and 100% had the right sign. So rev-vdW-DF2 missed our pass mark (0.2 eV and 25%, with differences under 50% off and 85% right in sign). Trends between faces are barely tested. No measured case had a halogen, a precursor or a large ligand, or was on Mo or a compound.", "That check is of clean faces. Among spectators only two values were checked, water's binding among O on Ru and CO's barrier to burning among O on Rh (with 0.44 of a layer, against the measured 0.5), and the mean absolute error was 0.18 eV (20% of the mean size) in rev-vdW-DF2, 0.33 (37%) in r²SCAN+rVV10, 0.18 (21%) in optB88-vdW and 0.27 (30%) in RPBE. These are too few for a pass.", "A lower arrangement may exist. A fragment that is no step's reactant has seldom had such a start.", "Of 161 random states and tops on covered faces, a search twice as long from another seed found one lower by over 0.1 eV for 29 (18%), by 1.12 eV at most, and only a higher one for 25. It found one for 1 of the 2 that had none.", "In 14 random cases with no spin in the narrower cells, VASP's r²SCAN+rVV10 gave the saddles' heights over their two ends within 0.008 eV of this program's on average (1.0% of their mean size), and 0.04 eV at worst."], "search": "The learned potential PET-MAD relaxed 56 starts, and then 32 changes to the lowest. The starts brought the free molecule down onto the layer or into a hole in it, or took its poses from the clean face, so a lower form may lie behind a barrier. One more had DFT's state on the clean face, held while the spectators settled. Some were set aside, as one of the slab's atoms left its site (2 starts). Another learned potential relaxed the lowest again. DFT relaxed 6 of the proposed structures.", "reaction": "Si2H6(g) → Si2H6*", "its_energy_eV": {"covered": {"rev-vdW-DF2": -0.31, "r²SCAN+rVV10": -0.33, "optB88-vdW": -0.43, "RPBE": 0.29, "range": "0.72 eV, 212% of their mean size (0.12 eV without RPBE)", "signs": "differ, but only by RPBE's"}}, "in_rev-vdW-DF2": {"bonded": "it lies clear of the slab", "bonded_on_the_clean_face": "Si to 2 Rh and 1 Si (×2); H to 1 Rh (×2)", "bonds_to_the_slab_Å": "none, and the nearest contact is 3.94 Å", "own_bonds_Å": {"Si1–H2": 1.49, "Si1–H3": 1.5, "Si1–H4": 1.5, "Si1–Si5": 2.35, "Si5–H6": 1.49, "Si5–H7": 1.49, "Si5–H8": 1.49}, "bader_charge_e": 0.02, "bader_charges_e": {"Si1": 1.94, "H2": -0.64, "H3": -0.65, "H4": -0.65, "Si5": 1.94, "H6": -0.64, "H7": -0.65, "H8": -0.64}, "work_function_eV": {"the_layer_alone": 6.07, "with_it": 6.1}, "wavenumbers_cm-1": "38 40 43 54 75 113 233 361 382 418 607 613 811 887 906 913 922 926 2137 2145 2148 2156 2162 2171", "to_the_nearest_spectators_Å": ["H8–Cl(l) 3.14", "H6–Cl(l) 3.29", "Si1–Cl(l) 3.59"], "structure_Å": "Si1 0.00 0.00 4.19; H2 -0.14 -0.12 2.71; H3 -1.37 0.06 4.79; H4 0.69 -1.22 4.70; Si5 1.20 1.92 4.79; H6 2.59 1.89 4.26; H7 1.26 2.01 6.28; H8 0.52 3.15 4.28; Cl(l) 0.27 5.35 2.05; Cl(l) 4.97 2.39 2.05; Cl(l) 2.83 -0.50 2.04"}, "notes": ["Si2H6* is bound differently on the clean face (Si to 2 Rh and 1 Si (×2); H to 1 Rh (×2)), so the two faces' values are of unlike states."], "doubts": ["Some of these results are doubtful; see the notes after them."], "notes_on_the_results": {"doubts": ["In rev-vdW-DF2 1 of 6 starts of Si2H6* didn't stay as they were. The lowest of those became SiH2SiH2* + 2 H*, 1.03 eV above the given state, which may be short-lived.", "In rev-vdW-DF2 4 of 6 starts of Si2H6* on the clean face didn't stay as they were. The lowest of those became SiH3SiH2* + H*, 0.06 eV above the given state, which may be short-lived."]}, "run_times": ["a search for a fragment's layers with the learned potential PET-MAD (116 atoms): 2,883 s on 16 vCPUs (AMD EPYC).", "anneals by molecular dynamics, and relaxations with a learned potential, and not DFT (110 atoms): 41 s on one shared H100.", "relaxations with a learned potential, and not DFT, 2 runs (110 to 118 atoms): 1 s each on one shared H100.", "rev-vdW-DF2 relaxation of a slab in our DFT code, 10 runs (110 to 118 atoms): 100 to 659 s each on 16 vCPUs (AMD EPYC, Intel Xeon).", "rev-vdW-DF2 single point on a slab in our DFT code, with a search for lower electronic states, 4 runs (110 to 118 atoms): 65 to 501 s each on 16 vCPUs (AMD EPYC, Intel Xeon).", "a search for a fragment's poses with the learned potential PET-MAD (104 atoms): 358 s on 16 vCPUs (AMD EPYC).", "a search for a fragment's poses among spectators with the learned potential PET-MAD (118 atoms): 555 s on 16 vCPUs (AMD EPYC).", "a search for spectators' places around a held fragment with the learned potential PET-MAD (118 atoms): 201 s on 16 vCPUs (AMD EPYC).", "r²SCAN+rVV10 single point on a slab in our DFT code, with a search for lower electronic states, 2 runs (110 to 118 atoms): 309 to 665 s each on 16 vCPUs (Intel Xeon).", "optB88-vdW single point on a slab in our DFT code, with a search for lower electronic states, 2 runs (110 to 118 atoms): 41 to 49 s each on 16 vCPUs (AMD EPYC, Intel Xeon).", "RPBE single point on a slab in our DFT code, with a search for lower electronic states, 2 runs (110 to 118 atoms): 29 to 39 s each on 16 vCPUs (AMD EPYC).", "rev-vdW-DF2 force constants of an adsorbate by finite differences in our DFT code, 2 runs (118 atoms): 744 to 1,823 s each on 16 vCPUs (AMD EPYC, Intel Xeon)."]}